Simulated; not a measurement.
{"formula": "Y3BiO3", "space_group": "C2/m", "property": "point defect", "of": {"defect": "Te on Bi's site"}, "method": {"name": "DD-RSH-CAM supercell at one k-point, with the atoms held where r²SCAN left them after a search in PBEsol, and corrected for its size", "program": "VASP 6.6.1, with our DFT code for the band gap and the permittivities, and pydefect 0.10.1 for the correction", "known_error": "Seventeen donors' levels were 0.19 eV from measured ones on average, but the six deeper than 0.1 eV were 0.4 off and the worst 1.7."}, "notes": ["Charges from +1 to −1 were calculated, in a supercell of 70 atoms whose images lie 11.7 Å apart. There, at one mean-value k-point, away from Γ, VASP relaxed eleven defect structures with PBEsol, and then, with r²SCAN, the best at each charge that the defect held. A relaxation stops, often at its first step in the second functional, once it is predicted to gain under 4 meV more in the first or 8 meV in the second, and that gain is counted. One that runs out of steps may have up to 50 meV left. The size correction (after Kumagai and Oba) uses a static permittivity of 21 to 29 by axis.", "VASP then ran DD-RSH-CAM on three of the defect's structures and on the perfect cell, with the atoms held. Those are the states that were stable in r²SCAN or might become so, and the hybrid hasn't tested any other charge. The valence-band top is the perfect cell's highest level, moved by r²SCAN's step from its k-point to the true top, and the gap of 0.8 eV is DD-RSH-CAM's by our DFT code. These values leave out spin–orbit coupling, which hardly changes the ground state's gap. DD-RSH-CAM's share of exact exchange falls from 100% at short range to 11% at long range, which is the inverse of the crystal's electronic permittivity, and is half way between at 0.4 Å.", "Only the nearest neighbours are listed, so longer bonds may be left out.", "In our tests on nine oxides of Zn, Cd or main-group metals, DD-RSH-CAM's gap was always wider than the measured one, by 0.7 eV on average. So this gap may be too wide, and levels may lie nearer one edge or both than is given."], "caution": "The crystal's structure or ground state is in some doubt; see the notes after the results.", "structure": {"cell": {"a": 13.114, "b": 3.897, "c": 11.737, "beta": 118.43}, "sites": [["Y", "4i", 0.1221, 0, 0.4403], ["Y", "4i", 0.1291, 0, 0.9038], ["Y", "4i", 0.3459, 0, 0.795], ["Bi", "4i", 0.3815, 0, 0.3197], ["O", "4i", 0.0623, 0, 0.1911], ["O", "4i", 0.3108, 0, 0.5922], ["O", "4i", 0.3374, 0, 0.9857]], "relaxed_in": "r²SCAN", "starting_structure": "a guess, made by putting other elements into another crystal's structure, and relaxing or resizing it with learned potentials"}, "values": {"host_band_gap_eV": 0.78, "stable_charges": [1, -1], "transition_levels": [{"charges": "+1/-1", "above_valence_band_eV": 0.37, "below_conduction_band_eV": 0.4}]}, "ground_state": {"method": "r²SCAN", "program": "our DFT code", "energy_above_hull_meV_per_atom": 36, "magnetic_order": "none"}, "notes_on_the_results": {"notes": ["As the Fermi level rises through the gap, the defect's charge goes from +1 to −1. (+1/−1) lies 0.37 eV above the valence-band top and 0.40 eV below the conduction-band bottom. It takes more than one electron at once (negative U), and there the charge 0 lies 0.19 eV higher.", "Counting from the valence-band top, the study from r²SCAN's energies, in HSE06's gap of 0.7 eV, has (+1/−1) at 0.28 eV. That puts (+1/−1) 0.43 eV below HSE06's conduction-band bottom.", "At a charge of +1, it has 8 Y at 3.18 to 3.57 Å, 10 O at 3.58 to 3.83 Å and 3 Bi at 3.87 to 3.93 Å, where Bi had 8 Y at 3.22 to 3.44 Å, 10 O at 3.66 to 3.89 Å and 3 Bi at 3.89 Å. At a charge of −1, it has 8 Y at 3.15 to 3.54 Å, 10 O at 3.56 to 3.82 Å and 3 Bi at 3.85 to 3.94 Å, where Bi had 8 Y at 3.22 to 3.44 Å, 10 O at 3.66 to 3.89 Å and 3 Bi at 3.89 Å.", "Not every starting structure settled in the search for a distortion that traps a hole at a charge of −1, so a lower state at a charge of 0 may have been missed. At a charge of −1 the extra electrons spread widely from each of the search's usual starting structures that settled in PBEsol, whose conduction band lies too low. So four distorted starting structures were relaxed again at a k-point where that band lies 0.15 eV higher. The lowest structure that kept those electrons localised was relaxed in r²SCAN at the usual k-point, and kept them there too.", "The remaining notes are on the crystal's structure and ground state.", "In r²SCAN, a gap as narrow as this crystal's is often half the real one, or less."]}, "run_times": {"this_property": ["Our DFT code, r²SCAN DFPT permittivity and Born charges with their ground state (14 atoms, 108 k-points, 192-point k-mesh for the density and further k-points of its own for the field's response): 2.8 min on 16 vCPUs (AMD EPYC).", "Our DFT code, RPA@r²SCAN dielectric matrix at one q-point with its ground state (14 atoms, 3 k-points, 1,100 empty bands, 150 eV screening cutoff): 25 s on 16 vCPUs (AMD EPYC).", "Our DFT code, DD-RSH-CAM single point (14 atoms, 81 k-points): 4.5 min on 16 vCPUs (AMD EPYC).", "Our DFT code, DD-RSH-CAM's screened stand-in single point with band energies, 2 runs (14 atoms, 81 k-points): 3.8 min (bands at 1 k-point) and 4.0 min (bands at 3 k-points) on 16 vCPUs (AMD EPYC).", "Our DFT code, r²SCAN single point (14 atoms, 36 k-points): 9 s on 4 vCPUs (AMD EPYC).", "Our DFT code, HSE06 single point with band energies, 2 runs (14 atoms, 81 k-points): 3.1 min (bands at 3 k-points) and 4.1 min (bands at 1 k-point) on 16 vCPUs (AMD EPYC).", "Our DFT code, r²SCAN single point with band energies (14 atoms, 100 k-points, bands at 4 k-points): 19 s on 4 vCPUs (AMD EPYC).", "Our DFT code, r²SCAN DFPT Γ-point phonons, permittivity and Born charges with their ground state (14 atoms, 108 k-points, 192-point k-mesh for the density and further k-points of its own for the field's response): 4.4 min on 16 vCPUs (AMD EPYC).", "pydefect, finite-size charge corrections, 13 runs: 2 s each on 4 vCPUs, summing to 26 s.", "Its runs, timed or not, include those on the perfect crystal, and the semilocal search for the defect's structures."]}}